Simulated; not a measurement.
{"formula": "Li2IrF6", "space_group": "P4_2/mnm", "property": "effective masses", "method": {"name": "r²SCAN without spin–orbit coupling or phonons, as the bare bands' conductivity masses, averaged over each edge's carriers at 300 K", "program": "The DFT code and BoltzTraP2 26.3.1"}, "notes": ["A carrier's mass is the harmonic mean over directions.", "The distance to the next band is the least at one k-point, among the states within 0.1 eV of the edge.", "A density-of-states mass is that of one band with both spins which would hold as many carriers.", "Spin–orbit coupling on its heavy atoms can change the masses markedly.", "The moments are held in their order, which a real crystal may have lost at 300 K. Another order, even of nearly the same energy, can halve or double a heavy mass.", "Values are capped at 50 mₑ. A heavier mass is only rough, and the interpolation's noise can make it far too light.", "Coordinates of k are in the reciprocal axes of the conventional cell.", "The remaining notes are on the crystal's structure and ground state.", "The magnetic orders were compared without spin–orbit coupling, which is strong on Ir, and can change which is lowest.", "r²SCAN can choose the wrong magnetic order, or give one to a crystal that really has none."], "caution": "Some of these results are doubtful; see the notes after them.", "structure": {"cell": {"a": 4.616, "c": 9.155}, "sites": [["Li", "4e", 0, 0, 0.3335], ["Ir", "2a", 0, 0, 0], ["F", "4f", 0.2951, 0.2951, 0], ["F", "8j", 0.3044, 0.3044, 0.338]], "relaxed_in": "r²SCAN", "starting_structure": "a calculated one from the Alexandria database"}, "values": {"electron_mass_mₑ": 21, "electron_masses_by_direction_mₑ": {"in the ab plane": 31, "along c": 13}, "electron_density_of_states_mass_mₑ": 17, "effective_density_of_conduction_states_at_300_K_per_cm3": 1.8e+21, "conduction_bottom_at": "near k = (0.25, 0, 0)", "distance_to_the_next_conduction_band_of_its_spin_eV": 0.0, "distance_to_the_conduction_bottom_of_the_other_spin_eV": 2.67, "hole_mass_mₑ": 8.3, "hole_masses_by_direction_mₑ": {"in the ab plane": 5.6, "along c": "over 50"}, "hole_density_of_states_mass_mₑ": 7.9, "effective_density_of_valence_states_at_300_K_per_cm3": 5.6e+20, "valence_top_at": "Z", "distance_to_the_next_valence_band_of_its_spin_eV": 0.0, "distance_to_the_valence_top_of_the_other_spin_eV": 0.3}, "ground_state": {"method": "r²SCAN", "program": "dft", "energy_above_hull_meV_per_atom": 0, "magnetic_order": "ferromagnetic", "kind_of_order_is_decided_in_this_method": false}, "notes_on_the_results": {"notes": ["Holes, whose edge lies at Z: 5.57 mₑ in the ab plane and 1800 along c, with a harmonic mean of 8.35. Their density-of-states mass, that of one band with both spins which would hold as many carriers as all their valleys do, is 7.89 mₑ. Two bands of one spin meet at the edge, to within 5 meV. The other spin's edge lies about 0.30 eV lower.", "The gap of these bands, 0.42 eV, is well under HSE06's, 2.03, so their edges may be other states than the real ones, or have other shapes.", "The remaining notes are on the crystal's structure and ground state.", "The magnetic order is undecided, since the lowest states are too close to rank with confidence.", "Without a U, the gap in r²SCAN of a compound with moments on an open d shell can be several times too narrow."], "on_the_method": {"known_error": "We have no test on magnets or on bands as narrow as its electrons' and holes', whose masses depend strongly on the functional, and whose real carriers often hop as small polarons."}}, "run_times": {"this_property": ["r²SCAN single point with band energies, 5 runs (18 atoms, 192 k-points, spin-polarised): from 7 s (bands at 40 k-points) to 27 s (bands at 320 k-points) on 16 vCPUs, summing to 80 s.", "r²SCAN single point with band energies (18 atoms, 192 k-points, bands at 2 k-points, spin-polarised): 31 s on 4 vCPUs (Intel Xeon).", "BoltzTraP2, band interpolation and Boltzmann transport (18 atoms, 8 bands, 119 irreducible k-points): 6 s on 4 vCPUs (AMD EPYC).", "Together these used 24 vCPU-minutes."]}}